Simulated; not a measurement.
{"formula": "AlAs", "space_group": "P6_3/mmc", "property": "electric field gradients and quadrupole couplings", "method": {"name": "r²SCAN", "program": "dft", "known_error": "In our tests on 74 crystals, 83 quadrupole couplings of various elements lay typically 10% from the measured ones, and within 25% four times in five, though small ones can be far off."}, "notes": ["The gradients are for atoms at rest. Vzz is the tensor's principal value of largest size. A coupling is the size of eQVzz/h, for the isotope's tabulated quadrupole moment Q (Stone, IAEA, INDC(NDS)-0833, 2021).", "The remaining notes are on the crystal's structure and ground state.", "A real form can lie above another if it is made at high pressure or temperature. DFT can also misrank two forms, as r²SCAN puts rutile above anatase, and hcp Co above bcc."], "caution": "Some of these results are doubtful; see the notes after them.", "structure": {"cell": {"a": 3.761, "c": 5.902}, "sites": [["Al", "2a", 0, 0, 0], ["As", "2c", "1/3", "2/3", 0.25]], "relaxed_in": "r²SCAN", "starting_structure": "a calculated one from the Materials Project"}, "values": {"sites": {"Al": {"Vzz_1e21_V_per_m2": 0.17, "asymmetry": 0.0, "isotope": "27Al", "quadrupole_coupling_size_MHz": 0.617, "highest_NQR_line_MHz": 0.185}, "As": {"Vzz_1e21_V_per_m2": 1.27, "asymmetry": 0.0, "Vzz_axis": "along c", "isotope": "75As", "quadrupole_coupling_size_MHz": 9.57, "highest_NQR_line_MHz": 4.79}}}, "ground_state": {"method": "r²SCAN", "program": "dft", "energy_above_hull_meV_per_atom": 318, "magnetic_order": "none"}, "notes_on_the_results": {"notes": ["By Löwdin's projections, As's p orbital along the axis of Vzz holds 1.28 electrons, and the two across it 1.26 each on average. These counts move charge from anions to cations, so they compare only between sites with like neighbours, and to about 0.03 electron. In our tests an imbalance of under 0.2 electron followed the gradient poorly.", "At Al, a coarser mesh of k-points may change the gradient by up to a quarter, or by 0.04 × 10²¹ V/m² where it is small.", "The remaining notes are on the crystal's structure and ground state.", "The crystal lies 318 meV per atom above another structure of this formula, a measured one (COD 1540257) in space group F-43m."]}, "run_times": {"this_property": ["r²SCAN single point with electric field gradients (4 atoms, 17,100 k-points): 7 s on 16 vCPUs (AMD EPYC).", "r²SCAN single point with electric field gradients (4 atoms, 6,776 k-points): 11 s on 4 vCPUs (AMD EPYC).", "r²SCAN single point (4 atoms, 3,300 k-points): 7 s on 4 vCPUs (AMD EPYC).", "Together these used 3.1 vCPU-minutes."]}}